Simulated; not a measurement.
{"material": "amorphous SiO₂/largely crystalline HfO₂ with an oxide layer of 50% Ca and 50% Po", "family": "dipole layers between amorphous silica and largely crystalline hafnia", "design": {"dopant": "Ca", "codopant": "Po", "share": 50}, "added_cations_1e14_per_cm2": {"Ca": 3.63, "Po": 3.63}, "method": "Learned potentials made this structure. NEP89 quenched the two films, and PET-MAD relaxed them, and then, with every mass set to 25 u, melted the middle of the stack at 5000 K, held it at 3200 K for 4.5 ps, cooled it to 1400 K in 9 ps and then to 100 K, and relaxed it. r²SCAN at 500 eV (PAW, Γ point, dipole correction) then relaxed it for up to 12 steps, towards 0.12 eV/Å. Atoms tagged 0 stayed where the potentials put them, and those tagged 2 moved as one body. The undoped stacks' and crystalline oxides' values were calculated beforehand in the DFT code, with the same PAW files. A threshold shift is the vacuum step of a blank, which is the same stack with a layer of HfO₂, less this stack's.", "check_against_measurements": "This method missed its check: for six elements, differences between mean shifts were 0.32 V off, where 0.25 was allowed and predicting no change gives 0.44. That supports a large change's direction, and not its size. The other quantities are unchecked. No measured shift was compared for Ca. No measured shift was compared for Po.", "limits": "There is no silicon channel, gate metal or fixed charge, and the layer was put at the interface by hand. The potentials have no explicit long-range electrostatics. PET-MAD's energies favour large dipoles more than r²SCAN's do, so it probably exaggerates differences between layers. The slab's free faces can set its gap. The melt's height is fixed by an assumed volume for each oxide, which the added thickness mostly repeats.", "note": "This is one small glass. Its step scatters from glass to glass by 0.6 to 1.2 V, depending on the layer, so only the mean of many is a prediction. A state's shares are as the DFT code divides it among the atoms, and another division would give other shares.", "zero_of_the_shifts": "The blank only adds HfO₂ to HfO₂, which should shift nothing, yet its vacuum step lies 0.26 ± 0.05 V from that of the stack with no layer, for an unknown cause. So the zero of these shifts is unsure by about that much, and those from the blank were mostly more negative than the measured ones.", "threshold_shift_of_all_cells_V": {"mean": -0.968, "standard_error": 0.074, "cells": 127, "mean_from_the_stack_with_no_layer": -0.707}, "r2SCAN": {"vacuum_step_hafnia_less_silica_eV": -0.015, "slab_gap_eV": 2.361, "highest_filled_state_shares": {"O": 0.95, "Si": 0.0, "Hf": 0.05, "Po": 0.0, "Ca": 0.0}, "lowest_empty_state_shares": {"O": 0.47, "Si": 0.02, "Hf": 0.0, "Po": 0.49, "Ca": 0.01}, "threshold_shift_V": -1.408, "largest_force_left_eV_per_angstrom": 0.078, "dopants": {"Ca": {"effective_coordination_number": 4.53, "oxygen_bond_angstrom": 2.325, "share_of_its_oxygens_on_Si": 0.6, "share_of_its_oxygens_on_Hf": 0.33}, "Po": {"effective_coordination_number": 3.12, "oxygen_bond_angstrom": 2.028, "share_of_its_oxygens_on_Si": 0.64, "share_of_its_oxygens_on_Hf": 0.14}}, "Si_O_Si_bridges": 39, "oxygens_on_one_Si": 19, "O_O_bonds": 0}, "structure_from_the_learned_potentials": {"cell_angstrom": [10.5, 10.5, 29.0], "elements": "O O Si O O O O O O Si Si O Si Si Si O O O Si O O O Si O O O Si Si O O Si O O O Si O Si O O Si O O O O O Si O Si O Si Si O O Si Si Si O O O O O Si O O O O Si Si O O O O Hf Hf O Hf O O Hf O Hf O O Hf Hf O Hf O Hf O O O O O O Hf O O O O O Hf O Hf O O Hf Hf O O Hf O O O O O O O O O Hf O O O O Hf O O Hf Hf Hf O O Hf O Hf Hf O O O O O Hf O Po O Po Po O Ca O O Ca O O Po O O O O O Ca O Ca", "tags": "10000100011111010100010000011110100100011101110110011100100100010010101011121212111122212122221111112211112121212221212212112212111122222222112211111111111111111111", "positions_angstrom": [[5.275, 4.582, 10.066], [2.27, 1.735, 8.309], [4.449, 5.534, 6.111], [8.019, 7.15, 5.119], [8.524, 3.012, 6.343], [0.658, 7.438, 10.649], [5.318, 6.712, 5.37], [0.569, 9.319, 8.559], [6.514, 10.289, 7.609], [2.95, 0.751, 9.502], [1.406, 7.983, 16.549], [5.63, 8.576, 9.454], [5.284, 3.629, 16.423], [1.446, 0.553, 16.182], [6.81, 8.898, 8.426], [6.202, 2.293, 16.434], [5.598, 1.404, 5.746], [8.326, 9.033, 9.091], [6.651, 0.181, 6.011], [6.735, 7.722, 7.317], [9.37, 0.597, 7.762], [1.966, 0.78, 10.773], [8.494, 4.187, 7.456], [1.124, 5.967, 8.234], [9.398, 8.479, 6.81], [2.342, 7.92, 7.088], [1.857, 1.486, 6.721], [9.562, 3.746, 10.1], [4.456, 1.069, 10.105], [2.731, 7.08, 16.43], [7.322, 3.111, 12.086], [7.057, 4.287, 8.156], [9.838, 5.351, 10.25], [2.818, 5.676, 6.017], [5.484, 4.293, 8.501], [2.416, 7.172, 13.536], [4.62, 2.615, 6.244], [8.17, 0.663, 5.574], [8.886, 5.684, 7.04], [5.5, 8.439, 11.045], [1.378, 0.857, 14.417], [6.242, 6.968, 11.299], [1.88, 10.378, 6.489], [4.041, 8.236, 11.761], [0.181, 2.912, 10.925], [0.803, 6.027, 9.862], [4.791, 5.529, 7.707], [3.856, 7.053, 12.931], [6.994, 7.49, 16.172], [1.972, 9.331, 7.723], [1.638, 6.504, 6.768], [4.175, 5.625, 12.162], [2.874, 1.303, 16.418], [5.585, 5.447, 11.393], [9.27, 1.555, 6.439], [6.573, 7.714, 5.697], [1.35, 9.431, 15.854], [0.367, 1.914, 6.162], [4.869, 4.063, 5.512], [6.05, 9.863, 11.589], [4.868, 2.918, 7.845], [9.285, 6.987, 6.157], [3.149, 9.836, 8.715], [8.214, 2.89, 13.361], [9.59, 3.572, 8.484], [6.321, 9.27, 5.224], [5.153, 0.78, 11.586], [9.541, 9.507, 8.066], [8.142, 3.28, 10.685], [3.066, 2.214, 5.924], [1.978, 5.131, 10.512], [0.346, 6.641, 5.766], [4.852, 4.447, 19.738], [8.34, 4.376, 19.71], [10.167, 0.529, 20.164], [3.12, 0.77, 22.344], [6.701, 0.486, 20.186], [8.37, 9.862, 21.865], [4.927, 9.675, 19.703], [6.619, 7.457, 23.879], [10.114, 1.835, 18.538], [8.577, 7.31, 13.693], [10.073, 5.748, 20.239], [6.78, 1.723, 18.321], [10.12, 6.018, 22.355], [3.116, 4.643, 23.829], [8.373, 3.353, 23.452], [4.888, 5.887, 18.326], [4.871, 8.604, 23.449], [6.67, 8.47, 19.887], [1.371, 7.134, 22.063], [4.869, 1.888, 22.058], [4.87, 7.136, 22.061], [3.118, 9.894, 23.812], [8.392, 5.792, 18.275], [8.391, 9.615, 19.715], [3.179, 3.244, 19.991], [4.88, 8.336, 18.154], [10.494, 1.404, 16.401], [10.162, 8.477, 19.983], [10.118, 7.456, 23.878], [3.12, 6.017, 22.355], [3.028, 0.542, 20.161], [1.379, 4.344, 19.766], [4.914, 0.713, 18.373], [10.102, 3.258, 20.032], [6.619, 6.02, 22.352], [3.11, 1.807, 18.477], [10.124, 2.203, 23.872], [1.367, 5.773, 18.376], [8.37, 8.607, 23.45], [4.195, 3.89, 15.259], [8.375, 4.612, 21.872], [1.374, 1.887, 22.053], [1.366, 9.859, 21.865], [8.484, 2.986, 18.147], [6.622, 9.899, 23.821], [6.293, 4.931, 16.373], [4.876, 9.86, 21.866], [10.125, 4.646, 23.83], [1.39, 9.646, 19.765], [3.12, 2.2, 23.879], [6.52, 3.224, 19.693], [1.41, 8.279, 18.179], [4.866, 4.61, 21.873], [4.87, 3.353, 23.454], [1.354, 2.937, 18.251], [6.621, 4.646, 23.823], [3.233, 7.046, 18.562], [6.643, 7.092, 18.366], [10.073, 6.963, 18.57], [6.634, 5.752, 20.182], [8.369, 7.136, 22.061], [10.122, 0.768, 22.345], [6.62, 2.206, 23.875], [1.37, 8.603, 23.45], [6.62, 0.771, 22.347], [3.123, 7.454, 23.881], [10.12, 9.897, 23.82], [8.372, 1.887, 22.059], [4.462, 3.405, 17.859], [2.001, 3.569, 13.252], [1.373, 3.352, 23.451], [1.37, 4.608, 21.87], [6.766, 6.158, 14.729], [8.473, 8.3, 18.104], [9.349, 7.918, 11.856], [9.846, 1.76, 14.357], [1.364, 0.376, 18.09], [2.097, 9.756, 12.584], [3.134, 8.527, 19.985], [6.591, 4.582, 12.302], [3.45, 1.997, 14.377], [3.154, 5.78, 20.233], [10.486, 7.236, 16.383], [2.17, 3.222, 11.3], [6.177, 2.001, 11.847], [8.393, 0.468, 18.186], [5.014, 7.135, 14.099], [4.029, 0.679, 12.713], [8.754, 0.193, 14.534], [8.875, 8.758, 15.675], [10.429, 9.255, 12.719], [2.486, 5.351, 14.949]]}, "structure_after_r2SCAN": {"cell_angstrom": [10.5, 10.5, 29.0], "elements": "O O Si O O O O O O Si Si O Si Si Si O O O Si O O O Si O O O Si Si O O Si O O O Si O Si O O Si O O O O O Si O Si O Si Si O O Si Si Si O O O O O Si O O O O Si Si O O O O Hf Hf O Hf O O Hf O Hf O O Hf Hf O Hf O Hf O O O O O O Hf O O O O O Hf O Hf O O Hf Hf O O Hf O O O O O O O O O Hf O O O O Hf O O Hf Hf Hf O O Hf O Hf Hf O O O O O Hf O Po O Po Po O Ca O O Ca O O Po O O O O O Ca O Ca", "tags": "10000100011111010100010000011110100100011101110110011100100100010010101011121212111122212122221111112211112121212221212212112212111122222222112211111111111111111111", "positions_angstrom": [[5.277, 4.525, 10.072], [2.27, 1.735, 8.309], [4.449, 5.534, 6.111], [8.019, 7.15, 5.119], [8.524, 3.012, 6.343], [0.689, 7.482, 10.62], [5.318, 6.712, 5.37], [0.569, 9.319, 8.559], [6.514, 10.289, 7.609], [3.02, 0.764, 9.493], [1.778, 8.08, 16.345], [5.627, 8.528, 9.432], [5.567, 3.675, 16.19], [1.75, 0.652, 16.014], [6.81, 8.898, 8.426], [6.485, 2.343, 16.186], [5.598, 1.404, 5.746], [8.323, 9.041, 9.08], [6.651, 0.181, 6.011], [6.735, 7.722, 7.317], [9.37, 0.597, 7.762], [2.098, 0.887, 10.796], [8.494, 4.187, 7.456], [1.124, 5.967, 8.234], [9.398, 8.479, 6.81], [2.342, 7.92, 7.088], [1.857, 1.486, 6.721], [9.608, 3.764, 10.098], [4.569, 1.011, 10.05], [3.137, 7.225, 16.251], [7.416, 3.069, 12.091], [7.057, 4.287, 8.156], [9.875, 5.366, 10.243], [2.818, 5.676, 6.017], [5.484, 4.293, 8.501], [2.502, 7.107, 13.569], [4.62, 2.615, 6.244], [8.17, 0.663, 5.574], [8.886, 5.684, 7.04], [5.555, 8.36, 11.027], [1.645, 0.927, 14.235], [6.306, 6.89, 11.246], [1.88, 10.378, 6.489], [4.105, 8.179, 11.749], [0.246, 2.943, 10.907], [0.829, 6.054, 9.865], [4.791, 5.529, 7.707], [3.936, 7.006, 12.949], [7.256, 7.556, 16.017], [1.972, 9.331, 7.723], [1.638, 6.504, 6.768], [4.225, 5.583, 12.161], [3.186, 1.404, 16.205], [5.628, 5.383, 11.4], [9.27, 1.555, 6.439], [6.573, 7.714, 5.697], [1.676, 9.522, 15.639], [0.367, 1.914, 6.162], [4.869, 4.063, 5.512], [6.179, 9.777, 11.525], [4.868, 2.918, 7.845], [9.285, 6.987, 6.157], [3.149, 9.836, 8.715], [8.356, 2.868, 13.332], [9.59, 3.572, 8.484], [6.321, 9.27, 5.224], [5.29, 0.703, 11.519], [9.541, 9.507, 8.066], [8.193, 3.296, 10.677], [3.066, 2.214, 5.924], [2.02, 5.189, 10.51], [0.346, 6.641, 5.766], [5.21, 4.558, 19.528], [8.703, 4.48, 19.489], [10.534, 0.645, 19.934], [3.499, 0.904, 22.122], [7.076, 0.625, 19.945], [8.749, 9.995, 21.643], [5.295, 9.81, 19.504], [6.997, 7.59, 23.656], [10.457, 1.955, 18.317], [8.968, 7.443, 13.543], [10.476, 5.854, 20.005], [7.135, 1.83, 18.091], [10.498, 6.151, 22.133], [3.495, 4.777, 23.607], [8.752, 3.487, 23.229], [5.28, 5.991, 18.092], [5.25, 8.738, 23.227], [7.052, 8.607, 19.713], [1.75, 7.267, 21.841], [5.247, 2.022, 21.836], [5.249, 7.27, 21.838], [3.496, 10.028, 23.59], [8.767, 5.891, 18.05], [8.772, 9.744, 19.513], [3.544, 3.352, 19.78], [5.272, 8.454, 17.982], [10.807, 1.563, 16.169], [10.536, 8.58, 19.778], [10.497, 7.59, 23.656], [3.499, 6.15, 22.133], [3.37, 0.662, 19.923], [1.749, 4.456, 19.547], [5.264, 0.828, 18.163], [10.461, 3.37, 19.8], [6.998, 6.154, 22.13], [3.469, 1.92, 18.269], [10.502, 2.337, 23.65], [1.747, 5.838, 18.094], [8.749, 8.741, 23.228], [4.41, 3.985, 15.099], [8.754, 4.746, 21.65], [1.753, 2.021, 21.831], [1.744, 9.993, 21.643], [8.83, 3.101, 17.908], [7.001, 10.033, 23.599], [6.621, 4.934, 16.071], [5.254, 9.994, 21.644], [10.503, 4.779, 23.607], [1.744, 9.756, 19.559], [3.499, 2.334, 23.656], [6.877, 3.35, 19.451], [1.762, 8.379, 17.968], [5.244, 4.743, 21.65], [5.248, 3.486, 23.231], [1.715, 3.044, 18.028], [6.999, 4.78, 23.601], [3.633, 7.18, 18.357], [7.015, 7.208, 18.238], [10.455, 7.058, 18.374], [7.012, 5.879, 19.96], [8.747, 7.27, 21.839], [10.501, 0.902, 22.123], [6.999, 2.34, 23.652], [1.749, 8.737, 23.228], [6.999, 0.904, 22.124], [3.501, 7.587, 23.659], [10.498, 10.031, 23.598], [8.75, 2.021, 21.836], [4.805, 3.506, 17.653], [2.08, 3.571, 13.183], [1.751, 3.486, 23.229], [1.749, 4.742, 21.648], [6.969, 6.263, 14.587], [8.853, 8.397, 17.908], [9.48, 8.173, 11.742], [10.085, 1.701, 14.154], [1.662, 0.471, 17.835], [2.251, 9.791, 12.641], [3.495, 8.653, 19.768], [6.606, 4.499, 12.318], [3.705, 2.092, 14.192], [3.515, 5.898, 19.991], [10.888, 7.278, 16.158], [2.226, 3.277, 11.251], [6.315, 1.918, 11.81], [8.752, 0.573, 17.953], [5.184, 7.161, 13.998], [4.191, 0.594, 12.655], [8.993, 0.176, 14.483], [9.164, 8.773, 15.615], [10.55, 9.629, 12.362], [2.528, 5.342, 15.117]]}, "run_times": ["melt and quench of 2 cells with the learned potential PET-MAD, 64 runs (164 atoms): 1,978 to 8,835 s each on 4 vCPUs (AMD EPYC, Intel Xeon).", "r²SCAN relaxation, 127 runs (164 atoms): 495 to 2,556 s each on 16 vCPUs (AMD EPYC, Intel Xeon).", "HSE06 single point, 4 runs (164 atoms): 1,406 to 2,789 s each on 16 vCPUs (Intel Xeon)."]}